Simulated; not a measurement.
{"formula": "NaAl(CO3)(OH)2", "space_group": "Imma", "property": "effective masses", "method": {"name": "r²SCAN without spin–orbit coupling or phonons, as the bare bands' conductivity masses, averaged over each edge's carriers at 300 K", "program": "The DFT code and BoltzTraP2 26.3.1", "known_error": "We have no test on bands as narrow as its holes', whose masses depend strongly on the functional, and whose real carriers often hop as small polarons, while in our tests the electrons' masses of 12 semiconductors were 8% off HSE06's."}, "notes": ["A carrier's mass is the harmonic mean over directions.", "The distance to the next band is the least at one k-point, among the states within 0.1 eV of the edge.", "Coordinates of k are in the reciprocal axes of the conventional cell.", "The remaining notes are on the crystal's structure and ground state.", "The gap in r²SCAN is typically 20 to 30% too narrow, by our tests."], "structure": {"cell": {"a": 5.578, "b": 6.729, "c": 10.381}, "sites": [["Na", "4a", 0, 0, 0], ["Al", "4c", 0.25, 0.25, 0.25], ["H", "8h", 0, 0.0503, 0.72], ["C", "4e", 0, 0.25, 0.4982], ["O", "4e", 0, 0.25, 0.6192], ["O", "8h", 0, 0.0676, 0.2246], ["O", "8i", 0.2018, 0.25, 0.4351]], "relaxed_in": "r²SCAN", "starting_structure": "a measured one from the Crystallography Open Database"}, "values": {"electron_mass_mₑ": 0.57, "electron_masses_by_direction_mₑ": {"along b": 0.55, "along a": 0.59, "along c": 0.59}, "electron_density_of_states_mass_mₑ": 0.57, "effective_density_of_conduction_states_at_300_K_per_cm3": 1.1e+19, "conduction_bottom_at": "Γ", "distance_to_the_next_conduction_band_eV": 0.58, "hole_mass_mₑ": 7.7, "hole_masses_by_direction_mₑ": {"along c": 4.9, "along a": 7.2, "along b": 21}, "hole_density_of_states_mass_mₑ": 10, "effective_density_of_valence_states_at_300_K_per_cm3": 8.2e+20, "valence_top_at": "near k = (0, 0.01, 0.75)", "distance_to_the_next_valence_band_eV": 0.03}, "ground_state": {"method": "r²SCAN", "program": "dft", "energy_above_hull_meV_per_atom": 0, "magnetic_order": "none"}, "run_times": {"this_property": ["r²SCAN single point with band energies, 5 runs (20 atoms, 48 k-points): from 5 s (bands at 51 k-points) to 14 s (bands at 320 k-points) on 16 vCPUs (AMD EPYC), summing to 47 s.", "r²SCAN single point with band energies (20 atoms, 48 k-points, bands at 1 k-point): 7 s on 4 vCPUs (AMD EPYC).", "BoltzTraP2, band interpolation and Boltzmann transport (20 atoms, 3 bands, 371 irreducible k-points): 5 s on 4 vCPUs (AMD EPYC).", "Together these used 13 vCPU-minutes."]}}